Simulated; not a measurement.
{"material": "amorphous SiO₂/largely crystalline HfO₂ with an oxide layer of 75% Zr and 25% La", "family": "dipole layers between amorphous silica and largely crystalline hafnia", "design": {"dopant": "La", "codopant": "Zr", "share": 75}, "added_cations_1e14_per_cm2": {"La": 1.81, "Zr": 5.44}, "method": "Learned potentials made this structure. NEP89 quenched the two films, and PET-MAD relaxed them, and then, with every mass set to 25 u, melted the middle of the stack at 5000 K, held it at 3200 K for 4.5 ps, cooled it to 1400 K in 9 ps and then to 100 K, and relaxed it. r²SCAN at 500 eV (PAW, Γ point, dipole correction) then relaxed it for up to 12 steps, towards 0.12 eV/Å. Atoms tagged 0 stayed where the potentials put them, and those tagged 2 moved as one body. The undoped stacks' and crystalline oxides' values were calculated beforehand in the DFT code, with the same PAW files. A threshold shift is the vacuum step of a blank, which is the same stack with a layer of HfO₂, less this stack's.", "check_against_measurements": "This method missed its check: for six elements, differences between mean shifts were 0.32 V off, where 0.25 was allowed and predicting no change gives 0.44. That supports a large change's direction, and not its size. The other quantities are unchecked. No measured shift was compared for Zr.", "limits": "There is no silicon channel, gate metal or fixed charge, and the layer was put at the interface by hand. The potentials have no explicit long-range electrostatics. PET-MAD's energies favour large dipoles more than r²SCAN's do, so it probably exaggerates differences between layers. The slab's free faces can set its gap. The melt's height is fixed by an assumed volume for each oxide, which the added thickness mostly repeats.", "note": "This is one small glass. Its step scatters from glass to glass by 0.6 to 1.2 V, depending on the layer, so only the mean of many is a prediction. A state's shares are as the DFT code divides it among the atoms, and another division would give other shares.", "zero_of_the_shifts": "The blank only adds HfO₂ to HfO₂, which should shift nothing, yet its vacuum step lies 0.26 ± 0.05 V from that of the stack with no layer, for an unknown cause. So the zero of these shifts is unsure by about that much, and those from the blank were mostly more negative than the measured ones. This layer's mean shift is negative from the blank and positive from the stack with no layer, so the calculation doesn't show which way it moves a threshold.", "threshold_shift_of_all_cells_V": {"mean": -0.254, "standard_error": 0.067, "cells": 128, "mean_from_the_stack_with_no_layer": 0.01}, "r2SCAN": {"vacuum_step_hafnia_less_silica_eV": -1.406, "slab_gap_eV": 3.981, "highest_filled_state_shares": {"O": 0.95, "Si": 0.0, "Hf": 0.02, "Zr": 0.01, "La": 0.02}, "lowest_empty_state_shares": {"O": 0.35, "Si": 0.0, "Hf": 0.11, "Zr": 0.5, "La": 0.05}, "threshold_shift_V": 0.117, "largest_force_left_eV_per_angstrom": 0.117, "dopants": {"La": {"effective_coordination_number": 4.41, "oxygen_bond_angstrom": 2.392, "share_of_its_oxygens_on_Si": 0.33, "share_of_its_oxygens_on_Hf": 0.33}, "Zr": {"effective_coordination_number": 5.26, "oxygen_bond_angstrom": 2.088, "share_of_its_oxygens_on_Si": 0.34, "share_of_its_oxygens_on_Hf": 0.59}}, "Si_O_Si_bridges": 40, "oxygens_on_one_Si": 16, "O_O_bonds": 0}, "structure_from_the_learned_potentials": {"cell_angstrom": [10.5, 10.5, 29.0], "elements": "O O O Si O Si Si Si Si O O O Si O O Si O O Si O Si O O Si O Si O Si O Si O O O O O Si O O Si O Si O O O O O O Si O O O O O O O Si O Si Si Si Si O Si O O O O O Si O O O O Hf O Hf Hf O O O O O O O O O Hf Hf O O O Hf O Hf O O O O Hf O Hf O O O Hf O Hf Hf O O O O Hf Hf Hf O Hf Hf O Hf O O O Hf Hf Hf O O O Hf O Hf O O O O O O O O Hf O O O Zr O O La O Zr O Zr O O O O O O O Zr O O O Zr Zr La O", "tags": "10100111100101111100001100001000111111010101001000010001111010110101010022122122122221112121112222212211211121221221111211112212122111212111122211111111111111111111111", "positions_angstrom": [[2.456, 5.773, 10.252], [8.64, 5.703, 7.404], [2.254, 9.793, 8.985], [5.654, 4.928, 6.594], [6.681, 10.021, 8.703], [5.332, 0.345, 8.445], [1.94, 6.932, 11.311], [4.704, 8.167, 11.305], [1.585, 4.855, 9.158], [6.353, 4.644, 8.04], [8.553, 8.902, 7.286], [6.875, 2.512, 15.35], [1.719, 0.686, 8.385], [1.213, 1.488, 9.656], [3.351, 7.509, 11.957], [10.136, 9.016, 11.006], [4.635, 0.768, 9.857], [0.647, 2.227, 12.168], [2.967, 1.622, 5.816], [2.766, 3.223, 5.505], [8.082, 9.222, 8.783], [2.188, 3.916, 7.874], [7.664, 7.766, 9.527], [1.298, 2.646, 10.774], [8.873, 7.211, 5.257], [7.969, 4.474, 8.251], [9.904, 9.843, 5.245], [2.728, 4.519, 6.458], [1.007, 6.326, 12.479], [0.227, 0.651, 5.786], [0.451, 7.987, 6.626], [4.494, 1.259, 5.322], [8.072, 3.202, 12.236], [9.352, 9.702, 9.725], [8.295, 4.322, 9.786], [3.446, 8.811, 8.522], [2.87, 3.102, 10.841], [8.606, 7.86, 14.179], [8.563, 2.838, 5.863], [4.512, 1.337, 16.394], [8.208, 5.837, 5.833], [10.46, 10.012, 12.221], [2.876, 1.287, 7.41], [5.132, 1.806, 12.236], [8.455, 3.114, 7.477], [5.592, 3.574, 5.729], [6.105, 7.384, 11.585], [9.53, 8.482, 6.072], [0.432, 0.506, 7.401], [6.58, 5.996, 5.786], [1.726, 0.815, 5.124], [4.349, 8.228, 9.73], [4.114, 5.325, 6.72], [0.811, 6.047, 8.412], [7.326, 1.817, 5.448], [7.642, 7.287, 11.079], [7.329, 8.365, 16.372], [4.417, 0.564, 11.488], [8.486, 8.966, 15.338], [1.43, 6.865, 7.16], [8.289, 0.76, 19.143], [1.761, 5.754, 6.009], [7.586, 4.327, 11.246], [0.604, 3.944, 10.051], [8.563, 4.352, 5.177], [7.946, 10.446, 14.883], [5.712, 1.647, 7.561], [4.458, 9.72, 7.64], [5.797, 2.002, 5.99], [9.006, 8.008, 11.668], [2.737, 7.598, 7.791], [9.898, 2.016, 5.482], [8.196, 3.086, 22.063], [9.67, 10.085, 23.448], [1.123, 6.34, 17.859], [9.672, 3.085, 23.448], [1.833, 8.335, 22.344], [6.734, 8.471, 20.18], [0.466, 4.833, 23.815], [2.946, 6.585, 22.06], [6.644, 3.454, 18.165], [5.667, 6.587, 21.866], [8.525, 1.336, 23.876], [3.274, 4.835, 23.874], [8.194, 6.588, 22.064], [4.188, 4.193, 16.713], [2.75, 4.945, 18.148], [1.287, 8.464, 16.184], [0.465, 8.336, 23.818], [4.08, 8.259, 20.202], [5.666, 10.085, 21.867], [5.071, 9.864, 19.859], [4.492, 1.302, 19.59], [7.708, 8.477, 18.374], [0.419, 3.084, 21.86], [5.714, 1.335, 23.823], [2.948, 3.085, 22.059], [8.525, 8.337, 23.876], [4.42, 3.084, 23.45], [3.956, 6.662, 18.078], [7.083, 1.336, 22.352], [3.272, 1.336, 23.873], [9.63, 4.66, 14.4], [5.062, 9.633, 11.871], [7.084, 4.836, 22.35], [9.073, 6.997, 18.743], [0.299, 6.506, 19.745], [0.604, 10.151, 19.604], [0.417, 10.084, 21.861], [7.138, 1.311, 20.168], [0.417, 6.586, 21.861], [8.526, 4.838, 23.875], [5.154, 6.561, 19.749], [7.081, 8.337, 22.353], [1.835, 4.834, 22.344], [9.575, 4.822, 20.158], [4.426, 3.595, 11.881], [3.47, 5.379, 15.164], [6.75, 4.882, 20.267], [4.417, 10.085, 23.451], [1.484, 9.885, 17.781], [4.253, 4.607, 19.599], [1.654, 4.952, 20.091], [6.302, 4.126, 16.288], [1.834, 1.336, 22.344], [9.67, 6.586, 23.447], [1.182, 8.316, 20.175], [5.714, 4.834, 23.82], [1.81, 4.555, 16.049], [4.417, 6.584, 23.45], [5.669, 3.084, 21.866], [5.468, 3.009, 19.767], [7.563, 0.304, 17.78], [1.83, 9.778, 14.876], [3.272, 8.335, 23.872], [9.944, 4.012, 17.904], [0.465, 1.336, 23.815], [9.058, 9.778, 19.439], [0.338, 6.858, 15.202], [1.476, 1.318, 20.243], [0.411, 3.181, 19.638], [2.945, 10.086, 22.06], [8.194, 10.086, 22.063], [5.713, 8.335, 23.825], [8.123, 5.043, 18.709], [5.987, 4.453, 11.071], [2.898, 0.5, 12.032], [2.325, 1.476, 16.6], [0.698, 1.687, 14.784], [5.111, 7.712, 16.494], [9.814, 9.046, 16.278], [10.374, 5.136, 16.264], [3.777, 4.463, 13.48], [1.938, 3.066, 18.312], [5.471, 5.938, 15.447], [9.631, 1.64, 19.156], [8.059, 5.095, 16.604], [5.12, 9.312, 15.344], [0.961, 8.105, 10.655], [9.764, 6.432, 13.45], [6.54, 6.675, 18.257], [5.544, 9.287, 17.963], [8.117, 5.835, 11.771], [6.126, 0.309, 16.14], [1.334, 0.517, 13.254], [8.898, 2.234, 14.053], [3.108, 7.308, 15.707]]}, "structure_after_r2SCAN": {"cell_angstrom": [10.5, 10.5, 29.0], "elements": "O O O Si O Si Si Si Si O O O Si O O Si O O Si O Si O O Si O Si O Si O Si O O O O O Si O O Si O Si O O O O O O Si O O O O O O O Si O Si Si Si Si O Si O O O O O Si O O O O Hf O Hf Hf O O O O O O O O O Hf Hf O O O Hf O Hf O O O O Hf O Hf O O O Hf O Hf Hf O O O O Hf Hf Hf O Hf Hf O Hf O O O Hf Hf Hf O O O Hf O Hf O O O O O O O O Hf O O O Zr O O La O Zr O Zr O O O O O O O Zr O O O Zr Zr La O", "tags": "10100111100101111100001100001000111111010101001000010001111010110101010022122122122221112121112222212211211121221221111211112212122111212111122211111111111111111111111", "positions_angstrom": [[2.466, 5.768, 10.245], [8.64, 5.703, 7.404], [2.265, 9.8, 8.985], [5.654, 4.928, 6.594], [6.681, 10.021, 8.703], [5.333, 0.344, 8.44], [1.959, 6.937, 11.294], [4.711, 8.193, 11.296], [1.586, 4.854, 9.153], [6.353, 4.644, 8.04], [8.553, 8.902, 7.286], [6.882, 2.728, 15.26], [1.719, 0.686, 8.385], [1.184, 1.48, 9.647], [3.369, 7.514, 11.948], [10.169, 9.01, 10.962], [4.63, 0.782, 9.84], [0.604, 2.238, 12.135], [2.967, 1.622, 5.816], [2.766, 3.223, 5.505], [8.082, 9.222, 8.783], [2.188, 3.916, 7.874], [7.652, 7.768, 9.51], [1.267, 2.655, 10.746], [8.873, 7.211, 5.257], [7.969, 4.474, 8.251], [9.904, 9.843, 5.245], [2.728, 4.519, 6.458], [1.031, 6.357, 12.474], [0.227, 0.651, 5.786], [0.451, 7.987, 6.626], [4.494, 1.259, 5.322], [8.01, 3.206, 12.183], [9.359, 9.702, 9.707], [8.31, 4.344, 9.78], [3.451, 8.813, 8.513], [2.84, 3.104, 10.801], [8.575, 8.011, 14.068], [8.563, 2.838, 5.863], [4.477, 1.552, 16.248], [8.208, 5.837, 5.833], [10.475, 9.991, 12.19], [2.876, 1.287, 7.41], [5.1, 1.84, 12.211], [8.455, 3.114, 7.477], [5.592, 3.574, 5.729], [6.118, 7.425, 11.584], [9.53, 8.482, 6.072], [0.432, 0.506, 7.401], [6.58, 5.996, 5.786], [1.726, 0.815, 5.124], [4.353, 8.233, 9.722], [4.114, 5.325, 6.72], [0.811, 6.047, 8.412], [7.326, 1.817, 5.448], [7.641, 7.294, 11.057], [7.255, 8.542, 16.239], [4.4, 0.587, 11.467], [8.439, 9.107, 15.23], [1.43, 6.865, 7.16], [8.289, 0.988, 19.008], [1.761, 5.754, 6.009], [7.557, 4.352, 11.213], [0.579, 3.955, 10.028], [8.563, 4.352, 5.177], [7.933, 10.6, 14.784], [5.712, 1.647, 7.561], [4.462, 9.72, 7.629], [5.797, 2.002, 5.99], [9.049, 7.973, 11.6], [2.737, 7.598, 7.791], [9.898, 2.016, 5.482], [8.182, 3.361, 21.934], [9.656, 10.36, 23.318], [1.082, 6.609, 17.715], [9.658, 3.36, 23.318], [1.819, 8.61, 22.215], [6.716, 8.731, 20.036], [0.452, 5.108, 23.686], [2.932, 6.86, 21.93], [6.634, 3.715, 18.044], [5.653, 6.862, 21.736], [8.511, 1.612, 23.747], [3.26, 5.11, 23.744], [8.18, 6.864, 21.934], [4.202, 4.455, 16.629], [2.756, 5.205, 18.02], [1.229, 8.562, 16.17], [0.451, 8.611, 23.689], [4.068, 8.544, 20.089], [5.652, 10.361, 21.737], [5.074, 10.119, 19.72], [4.505, 1.571, 19.466], [7.703, 8.705, 18.226], [0.405, 3.36, 21.73], [5.7, 1.61, 23.693], [2.934, 3.361, 21.93], [8.511, 8.613, 23.747], [4.406, 3.359, 23.32], [3.916, 6.951, 17.998], [7.069, 1.612, 22.222], [3.258, 1.611, 23.744], [9.62, 4.776, 14.33], [5.059, 9.663, 11.851], [7.071, 5.111, 22.22], [9.048, 7.242, 18.64], [0.277, 6.769, 19.626], [0.56, 10.416, 19.505], [0.403, 10.359, 21.731], [7.161, 1.582, 20.033], [0.403, 6.861, 21.732], [8.512, 5.113, 23.746], [5.139, 6.83, 19.634], [7.067, 8.612, 22.224], [1.821, 5.109, 22.215], [9.565, 5.08, 20.029], [4.41, 3.62, 11.805], [3.469, 5.545, 15.02], [6.736, 5.15, 20.147], [4.403, 10.36, 23.321], [1.421, 10.076, 17.692], [4.244, 4.868, 19.472], [1.641, 5.224, 19.956], [6.31, 4.357, 16.159], [1.82, 1.611, 22.214], [9.656, 6.861, 23.318], [1.149, 8.575, 20.062], [5.7, 5.11, 23.691], [1.811, 4.76, 15.944], [4.404, 6.859, 23.321], [5.655, 3.36, 21.736], [5.46, 3.278, 19.639], [7.551, 0.531, 17.651], [1.77, 9.835, 14.823], [3.258, 8.61, 23.742], [9.908, 4.191, 17.798], [0.451, 1.611, 23.686], [9.023, 9.999, 19.325], [0.277, 7.016, 15.104], [1.473, 1.577, 20.115], [0.411, 3.427, 19.512], [2.931, 10.361, 21.931], [8.18, 10.362, 21.934], [5.699, 8.61, 23.696], [8.101, 5.294, 18.59], [5.967, 4.488, 11.0], [2.879, 0.506, 11.992], [2.274, 1.654, 16.541], [0.71, 1.77, 14.737], [5.061, 7.916, 16.372], [9.727, 9.15, 16.24], [10.365, 5.293, 16.164], [3.822, 4.497, 13.41], [1.934, 3.33, 18.201], [5.444, 6.15, 15.299], [9.664, 1.827, 19.029], [8.046, 5.343, 16.498], [5.054, 9.508, 15.221], [0.995, 8.106, 10.613], [9.744, 6.549, 13.379], [6.505, 6.919, 18.136], [5.51, 9.543, 17.811], [8.08, 5.847, 11.764], [6.067, 0.498, 16.028], [1.322, 0.54, 13.215], [8.918, 2.339, 14.012], [3.058, 7.445, 15.61]]}, "run_times": ["melt and quench of 2 cells with the learned potential PET-MAD, 64 runs (167 atoms): 2,457 to 5,868 s each on 4 vCPUs (AMD EPYC, Intel Xeon).", "r²SCAN relaxation, 128 runs (167 atoms): 83 to 925 s each on 16 vCPUs (AMD EPYC, Intel Xeon).", "HSE06 single point, 4 runs (167 atoms): 431 to 597 s each on 16 vCPUs (AMD EPYC)."]}